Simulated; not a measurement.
{"formula": "CoTiO3", "space_group": "R-3", "property": "relaxed structure and ground state", "method": {"name": "r²SCANh", "program": "dft", "in_general": "The crystal is relaxed with density functional theory in a plane-wave PAW code, using r²SCANh, a hybrid of r²SCAN with a tenth of exact exchange, with spin. DFT starts from a learned potential's guess (PET-MAD or PET-OMat) where that lies near the starting structure, and from the starting structure too where the guess goes far. A few collinear magnetic orders are tried wherever a moment survives, and the relaxation keeps the starting symmetry unless such an order lowers it. All this is at 0 K, for perfectly ordered crystals, without zero-point energy, spin–orbit coupling, a Hubbard U or long-range dispersion forces. Here r²SCAN relaxes each crystal first and searches its magnetic orders. r²SCANh then relaxes it again on a coarser k-mesh, and its energy is corrected to the usual mesh by the change that r²SCAN shows between the two. That leaves an error of about 2 meV per atom in an insulator, and up to 20 in a metal. Where both functionals give a crystal no moments and a gap of over 0.15 eV, and r²SCAN shows that the coarser mesh displaces its structure, that is corrected in the same way.", "caveats": ["The hcp Co that was compared keeps the crystal's symmetry. In our tests in HSE06, a state of its d orbitals with lower symmetry lay up to 0.11 eV per atom below that, though still above fcc Co."]}, "notes": ["The hcp Co that was compared keeps the crystal's symmetry. In our tests in HSE06, a state of its d orbitals with lower symmetry lay up to 0.11 eV per atom below that, though still above fcc Co."], "structure": {"cell": {"a": 5.049, "c": 13.836}, "sites": [["Co", "6c", 0, 0, 0.144], ["Ti", "6c", 0, 0, 0.3551], ["O", "18f", 0.0181, 0.3712, 0.9206]], "relaxed_in": "r²SCANh", "starting_structure": "a measured one from the Crystallography Open Database", "before_relaxation": {"space_group": "R-3", "cell": {"a": 5.065, "c": 13.92}, "sites": [["Co", "6c", 0, 0, 0.1451], ["Ti", "6c", 0, 0, 0.3535], ["O", "18f", 0.0203, 0.3777, 0.9217]]}}, "values": {"volume_Å3_per_atom": 10.18, "density_g_per_cm3": 5.05, "band_gap_eV": 2.92, "least_direct_gap_eV": 2.93, "magnetic_order": "antiferromagnetic", "net_spin_moment_μB_per_formula_unit": 0.0, "largest_atomic_spin_moment_μB": 2.58}, "measured": ["Measured at an unlisted temperature: a = 5.065 Å and c = 13.920 Å (Newnham et al., Acta Crystallographica 17, 240, 1964; COD 2310633). The relaxed volume is 1.2% smaller. In the measured cell, the relaxed fractional coordinates put every atom within 0.04 Å of its measured place."], "notes_on_the_results": {"notes": ["Relaxed CoTiO₃: space group R-3, 10 atoms in the primitive cell, 10.18 Å³ per atom, 5.05 g/cm³", "Neighbours: Co has 6 O (3 at 2.04 and 3 at 2.17 Å) [CoO₆ octahedron, angles 76 to 102°]. Ti has 6 O (3 at 1.87 and 3 at 2.08 Å) [TiO₆ octahedron, uneven bonds, angles 80 to 103°]. O has 2 Ti at 1.87 and 2.08 Å and 2 Co at 2.04 and 2.17 Å. The shortest Co–Ti distance is 2.92 Å, Ti–Ti 2.98 Å and Co–Co 2.98 Å.", "Formation energy: −2.614 eV per atom, from ferromagnetic fcc Co (space group Fm-3m; r²SCANh puts this form 136 meV per atom lower than hcp Co), hcp Ti (space group P6_3/mmc) and O₂ molecules.", "Magnetism: antiferromagnetic, with no net moment. Spins are parallel out to 2.98 Å, and opposed in all of the Co–Co pairs at 3.98 Å and in none at 5.05 Å. The moments within atomic spheres, whose radii are about 0.4 of each atom's shortest bond and so grow with it, are Co ±2.58, Ti ±0.03, O ±0.06 μB. r²SCAN searched the magnetic orders from nine collinear starts, and its best with opposed spins was then relaxed in r²SCANh, as were parallel spins. In r²SCANh it lies 3.7 meV per Co below them. In r²SCAN itself, the best order with opposed spins lies 5.2 meV per Co below parallel spins.", "r²SCAN had relaxed the crystal to 10.19 Å³ per atom.", "Band gap (r²SCANh): 2.92 eV, indirect. The least direct gap is 2.93 eV. That is in the zone of the magnetic cell, which is twice as large as the crystal's primitive cell and folds its bands. On this structure r²SCAN's gap is 1.34 eV, and its least direct gap is 1.41 eV."]}, "run_times": {"this_calculation": ["r²SCAN single point, 12 runs: from 2 s (10 atoms, 4×4×4 k-mesh, light settings) to 60 s (20 atoms, 32 k-points, spin-polarised, light settings) on 4 vCPUs, summing to 4.2 min.", "r²SCAN single point, 5 runs (spin-polarised): from 10 s (10 atoms, 432 k-points) to 41 s (20 atoms, 242 k-points) on 16 vCPUs, summing to 96 s.", "r²SCAN relaxation (10 atoms, 98 k-points, spin-polarised, 8 steps): 18 s on 16 vCPUs (Intel Xeon).", "r²SCANh single point, 4 runs (spin-polarised): from 25 s (10 atoms, 4×4×4 k-mesh) to 1.7 min (20 atoms, 32 k-points) on 16 vCPUs, summing to 3.8 min.", "PBEsol+U single point, 4 runs (spin-polarised): from 2 s (10 atoms, 3×3×3 k-mesh) to 13 s (20 atoms, 16 k-points) on 4 vCPUs, summing to 25 s.", "PBEsol+U search for the lowest filling of the orbitals, 2 runs (spin-polarised, light settings): 30 s (10 atoms, 3×3×3 k-mesh) and 78 s (20 atoms, 16 k-points) on 4 vCPUs (Intel Xeon).", "r²SCANh relaxation, 2 runs (spin-polarised, 4 steps): 2.3 min (10 atoms, 4×4×4 k-mesh) and 3.8 min (20 atoms, 32 k-points) on 16 vCPUs (AMD EPYC).", "r²SCAN single point with band energies, 2 runs (20 atoms, 242 k-points, spin-polarised): 20 s (bands at 47 k-points) and 20 s (bands at 18 k-points) on 16 vCPUs (Intel Xeon).", "r²SCANh single point with band energies (20 atoms, 32 k-points, bands at 1 k-point, spin-polarised): 2.2 min on 16 vCPUs (Intel Xeon).", "Together these used 4.4 vCPU-hours."]}}